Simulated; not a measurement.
{"fragment": "CH2CHCHCH", "formula": "C4H5", "face": "HfN(100)", "about": "Part of a network of reactions for the thermal atomic layer deposition of HfN on itself. The slab was cut from the crystal at rev-vdW-DF2's lattice (a = 4.529 Å), and is 6.9 Å thick, with its lowest 50% of atoms held and Hf and N outermost. In rev-vdW-DF2 it had the lowest surface energy of 6 endings with the film's own formula, of 6 low-index faces that aren't polar, each in its smallest cell. In rev-vdW-DF2's tests of this slab with Cl, CO and an adatom, a finer k-mesh than the energies' moved an energy of adsorption by up to 0.02 eV (1.1%), a wider cell (where the site was the same) by 0.01 eV (0.6%), and more held layers by 0.07 eV (3.0%), where the percentages are of those energies' mean size. Its low work function can bring the program's warning of density in the vacuum, but 7.5 Å more vacuum moved the energies of NH₃, NH₂ and Br by at most 0.001 eV (0.1% of their binding). Vibrations are taken on a rigid slab, so by the reduced mass the stretch of a bond to one of its N, other than H's, can be a quarter or more too low.", "method": "Plane-wave PAW DFT. rev-vdW-DF2 made the structures and vibrations, from starts that learned potentials proposed, and r²SCAN+rVV10, optB88-vdW and RPBE are single points on those structures. optB88-vdW is close kin to rev-vdW-DF2, so their agreement shows little, and RPBE has no dispersion, so it binds large fragments too weakly. A star marks what is adsorbed. Each fragment is alone in its cell on a clean face, where a film that grows is crowded and rough. Energies are electronic, with no zero-point energy unless they say so. The slab is Hf40N40, with its lowest 40 atoms held, in a cell of 1.03 nm² by 25 Å, with a dipole correction. Its k-mesh is 2×2 shifted for structures and 3×3 for energies, which are extrapolated from a Gaussian smearing of 0.2 eV. Each energy had a search for lower electronic states. rev-vdW-DF2's also tested for a magnet, and the other methods have spin only where it found one. Free molecules and solids were relaxed in rev-vdW-DF2 too, in cells and meshes of their own, and each method has one cutoff for them and the slab. Atoms count as bonded within 1.22 times the sum of their covalent radii plus 0.1 Å, and hollows of different stacking aren't told apart. Wavenumbers are with the slab held still, so by the reduced mass the stretch of a bond to one of its atoms is too low, by up to about half where that atom is much the lighter.", "search": "The learned potential PET-MAD relaxed 112 starts, which were made by docking it at random sites. It then tried 64 changes to the lowest. Another learned potential relaxed 144 more starts. DFT relaxed 5 of the proposed structures.", "known_errors": ["Against 9 binding energies of H, O and small molecules on Ru, Rh and Ir, derived from measurements, the mean absolute error was 0.33 eV (29% of the mean size) in rev-vdW-DF2, 0.49 (43%) in r²SCAN+rVV10, 0.33 (29%) in optB88-vdW and 0.29 (25%) in RPBE. In rev-vdW-DF2, all of them were too strong. RPBE's error is mostly that of NH₃ and two alkanes, which it binds too weakly or not at all. In rev-vdW-DF2, 7 differences between them of over 0.2 eV (0.61 on average) were 25% off, and 100% had the right sign. So rev-vdW-DF2 missed our pass mark (0.2 eV and 25%, with differences under 50% off and 85% right in sign). Trends between faces are barely tested. No measured case had a halogen, a precursor or a large ligand, or was on Mo or a compound.", "A random 75 early fragments were searched again, about three times as hard and from another seed. In rev-vdW-DF2 that found a state over 0.1 eV lower (3% of a mean formation energy) in 6 of them, by at most 0.8 eV. The larger ones among them had had about 50 to 65 starts on PET-MAD, where later ones have 112."], "formation_energy_eV": {"reaction": "4 CH4(g) → CH2CHCHCH* + 5.5 H2(g)", "rev-vdW-DF2": 3.6, "r²SCAN+rVV10": 3.6, "optB88-vdW": 3.32, "RPBE": 4.82, "range": "1.50 eV, 39% of their mean size (0.28 eV without RPBE)", "signs": "agree"}, "in_rev-vdW-DF2": {"bonded": "C to 2 Hf; C to 1 Hf (×2)", "bonds_to_the_slab_Å": {"C1–Hf(s)": [2.29, 2.44], "C3–Hf(s)": [2.77], "C7–Hf(s)": [2.33]}, "own_bonds_Å": {"C1–H2": 1.11, "C1–C3": 1.44, "C3–H4": 1.1, "C3–C5": 1.41, "C5–H6": 1.1, "C5–C7": 1.47, "C7–H8": 1.11, "C7–H9": 1.1}, "bader_charge_e": -1.5, "bader_charges_e": {"C1": -0.69, "H2": -0.05, "C3": -0.14, "H4": -0.02, "C5": -0.17, "H6": -0.02, "C7": -0.39, "H8": -0.01, "H9": -0.03}, "work_function_eV": {"clean": 2.87, "with_it": 3.46}, "d_band_centre_of_the_bonded_atoms_when_clean_eV": 1.44, "largest_move_of_a_slab_atom_Å": 0.31, "wavenumbers_cm-1": "100 127 184 257 327 351 395 521 526 637 678 712 810 893 916 1037 1069 1156 1218 1341 1382 1420 2871 2879 2916 2961 2982", "poses_and_their_eV_above_it_on_the_structures_mesh": [["C to 2 Hf; C to 1 Hf (×2)", 0.0], ["C to 2 Hf; C to 1 Hf (×3)", 0.0], ["C to 2 Hf (×2); C to 1 Hf (×2)", 0.02], ["C to 2 Hf; C to 1 Hf (×2)", 0.08], ["C to 2 Hf (×2); C to 1 Hf (×2)", 0.29]], "structure_Å": "C1 0.00 0.00 1.90; H2 0.04 1.03 2.32; C3 1.07 -0.81 2.41; H4 1.93 -0.32 2.91; C5 1.11 -2.22 2.46; H6 2.01 -2.67 2.90; C7 -0.08 -3.07 2.31; H8 -0.98 -2.55 2.67; H9 0.04 -4.04 2.84; Hf(s) 1.47 0.56 0.04; Hf(s) -1.41 -0.38 0.14; Hf(s) -0.49 -3.45 0.05"}, "run_times": ["a search for a fragment's poses with the learned potential PET-MAD (89 atoms): 522 s on 16 vCPUs (AMD EPYC).", "relaxations with a learned potential, and not DFT (89 atoms): 19 s on one shared H100.", "rev-vdW-DF2 relaxation of a slab, 6 runs (80 to 89 atoms): 41 to 389 s each on 16 vCPUs (AMD EPYC, Intel Xeon).", "rev-vdW-DF2 single point on a slab, with a search for lower electronic states, 4 runs (80 to 89 atoms): 50 to 641 s each on 16 vCPUs (AMD EPYC, Intel Xeon).", "r²SCAN+rVV10 single point on a slab, with a search for lower electronic states, 2 runs (80 to 89 atoms): 185 to 302 s each on 16 vCPUs (AMD EPYC).", "optB88-vdW single point on a slab, with a search for lower electronic states, 2 runs (80 to 89 atoms): 68 to 82 s each on 16 vCPUs (AMD EPYC).", "RPBE single point on a slab, with a search for lower electronic states, 2 runs (80 to 89 atoms): 60 to 123 s each on 16 vCPUs (AMD EPYC, Intel Xeon).", "rev-vdW-DF2 force constants of an adsorbate by finite differences in the DFT code, 2 runs (89 atoms): 607 to 1,061 s each on 16 vCPUs (AMD EPYC, Intel Xeon)."]}